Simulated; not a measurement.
{"formula": "LiCu2O2", "space_group": "Pnma", "property": "infrared spectrum", "method": {"name": "r²SCAN, from the harmonic vibrations at Γ and the Born charges, with those charges from Berry phases, and with the electronic permittivity in HSE06", "program": "dft", "known_error": "In our tests of r²SCAN on 200 measured infrared and Raman lines of 41 crystals, half of the frequencies were within 1.6% and nine in ten within 7%, soft ones worst, but no intensity was compared with a measurement; none of those tests was on a magnet."}, "notes": ["By symmetry, the optical modes are 10Ag + 5B1g + 10B2g + 5B3g, seen in Raman spectra alone; 9B1u + 4B2u + 9B3u, seen in infrared spectra alone; and 5Au, seen in neither.", "Only a few kinds of bond are examined in naming a mode's motion, so it may also stretch others.", "The magnetic order has less symmetry than the atoms, and the modes are averaged over its domains, so any splitting that it causes is left out.", "The lines are at their harmonic, transverse frequencies. Stability away from Γ wasn't calculated. Intensities are areas, averaged over directions and for a mole of the formula as it's written. A relative one has the largest as 100, and is null where symmetry forbids the line. Brackets give the direction of the field that is absorbed. Only the main shares of the kinetic energy are given.", "The remaining notes are on the crystal's structure and ground state.", "r²SCAN can choose the wrong magnetic order, or give one to a crystal that really has none."], "caution": "Some of these results are doubtful; see the notes after them.", "structure": {"cell": {"a": 5.672, "b": 2.845, "c": 12.394}, "sites": [["Li", "4c", 0.1303, 0.25, 0.0721], ["Cu", "4c", 0.123, 0.25, 0.4018], ["Cu", "4c", 0.1226, 0.25, 0.7564], ["O", "4c", 0.1153, 0.25, 0.6074], ["O", "4c", 0.1354, 0.25, 0.9066]], "relaxed_in": "r²SCAN", "starting_structure": "a calculated one from the Materials Project"}, "values": {"infrared_active_lines": 22, "strongest_line_cm-1": 430, "its_intensity_km_per_mol": 741, "total_intensity_km_per_mol": 2270, "highest_polar_longitudinal_frequency_cm-1": 654, "lines": [{"frequency_cm-1": 66, "symmetry": "B1g", "relative_intensity": null, "raman_active": true, "kinetic_energy": "Cu 84%, O 15%"}, {"frequency_cm-1": 68, "symmetry": "B1u (∥ c)", "relative_intensity": 0, "raman_active": false, "kinetic_energy": "Cu 64%, O 30%"}, {"frequency_cm-1": 69, "symmetry": "Au", "relative_intensity": null, "raman_active": false, "kinetic_energy": "Cu 64%, O 30%"}, {"frequency_cm-1": 70, "symmetry": "Ag", "relative_intensity": null, "raman_active": true, "kinetic_energy": "Cu 83%, O 16%"}, {"frequency_cm-1": 96, "symmetry": "B2g", "relative_intensity": null, "raman_active": true, "kinetic_energy": "Cu 92%"}, {"frequency_cm-1": 105, "symmetry": "B3g", "relative_intensity": null, "raman_active": true, "kinetic_energy": "Cu 72%, O 28%"}, {"frequency_cm-1": 108, "symmetry": "B1u (∥ c)", "relative_intensity": 0, "raman_active": false, "kinetic_energy": "Cu 97%"}, {"frequency_cm-1": 110, "symmetry": "B2g", "relative_intensity": null, "raman_active": true, "kinetic_energy": "Cu 78%, O 20%"}, {"frequency_cm-1": 117, "symmetry": "B3g", "relative_intensity": null, "raman_active": true, "kinetic_energy": "Cu 96%"}, {"frequency_cm-1": 117, "symmetry": "Au", "relative_intensity": null, "raman_active": false, "kinetic_energy": "Cu 96%"}, {"frequency_cm-1": 118, "symmetry": "B2g", "relative_intensity": null, "raman_active": true, "kinetic_energy": "Cu 83%, O 16%"}, {"frequency_cm-1": 121, "symmetry": "Ag", "relative_intensity": null, "raman_active": true, "kinetic_energy": "Cu 78%, O 22%"}, {"frequency_cm-1": 128, "symmetry": "B3u (∥ a)", "relative_intensity": 0, "raman_active": false, "kinetic_energy": "Cu 79%, O 21%"}, {"frequency_cm-1": 147, "symmetry": "B3u (∥ a)", "relative_intensity": 0, "raman_active": false, "kinetic_energy": "Cu 96%"}, {"frequency_cm-1": 152, "symmetry": "Ag", "relative_intensity": null, "raman_active": true, "kinetic_energy": "Cu 98%"}, {"frequency_cm-1": 154, "symmetry": "B2u (∥ b)", "relative_intensity": 0, "raman_active": false, "kinetic_energy": "Cu 91%"}, {"frequency_cm-1": 158, "symmetry": "B1g", "relative_intensity": null, "raman_active": true, "kinetic_energy": "Cu 90%"}, {"frequency_cm-1": 165, "symmetry": "B3u (∥ a)", "relative_intensity": 0, "raman_active": false, "kinetic_energy": "Cu 83%"}, {"frequency_cm-1": 172, "symmetry": "Ag", "relative_intensity": null, "raman_active": true, "kinetic_energy": "Cu 80%, O 18%"}, {"frequency_cm-1": 184, "symmetry": "B1u (∥ c)", "relative_intensity": 3, "raman_active": false, "kinetic_energy": "Cu 87%"}, {"frequency_cm-1": 201, "symmetry": "B2g", "relative_intensity": null, "raman_active": true, "kinetic_energy": "Cu 87%"}, {"frequency_cm-1": 249, "symmetry": "B2u (∥ b)", "relative_intensity": 15, "raman_active": false, "kinetic_energy": "Li 91%"}, {"frequency_cm-1": 250, "symmetry": "Au", "relative_intensity": null, "raman_active": false, "kinetic_energy": "Li 92%"}, {"frequency_cm-1": 270, "symmetry": "B1g", "relative_intensity": null, "raman_active": true, "kinetic_energy": "Li 70%, O 29%"}, {"frequency_cm-1": 275, "symmetry": "B3g", "relative_intensity": null, "raman_active": true, "kinetic_energy": "Li 92%"}, {"frequency_cm-1": 288, "symmetry": "B2u (∥ b)", "relative_intensity": 0, "raman_active": false, "kinetic_energy": "O 99%", "motion": "stretches Cu–O"}, {"frequency_cm-1": 297, "symmetry": "B1g", "relative_intensity": null, "raman_active": true, "kinetic_energy": "O 71%, Li 28%", "motion": "stretches Cu–O"}, {"frequency_cm-1": 318, "symmetry": "Au", "relative_intensity": null, "raman_active": false, "kinetic_energy": "O 96%", "motion": "stretches Cu–O"}, {"frequency_cm-1": 322, "symmetry": "B3g", "relative_intensity": null, "raman_active": true, "kinetic_energy": "O 91%", "motion": "stretches Cu–O"}, {"frequency_cm-1": 324, "symmetry": "B3u (∥ a)", "relative_intensity": 12, "raman_active": false, "kinetic_energy": "Li 85%"}, {"frequency_cm-1": 326, "symmetry": "B1u (∥ c)", "relative_intensity": 20, "raman_active": false, "kinetic_energy": "Li 89%"}, {"frequency_cm-1": 350, "symmetry": "Ag", "relative_intensity": null, "raman_active": true, "kinetic_energy": "Li 97%"}, {"frequency_cm-1": 352, "symmetry": "B2g", "relative_intensity": null, "raman_active": true, "kinetic_energy": "Li 95%"}, {"frequency_cm-1": 388, "symmetry": "B1u (∥ c)", "relative_intensity": 10, "raman_active": false, "kinetic_energy": "Li 78%, O 20%"}, {"frequency_cm-1": 389, "symmetry": "B3u (∥ a)", "relative_intensity": 60, "raman_active": false, "kinetic_energy": "Li 77%, O 22%"}, {"frequency_cm-1": 401, "symmetry": "B2g", "relative_intensity": null, "raman_active": true, "kinetic_energy": "Li 70%, O 25%"}, {"frequency_cm-1": 405, "symmetry": "Ag", "relative_intensity": null, "raman_active": true, "kinetic_energy": "Li 80%, O 19%"}, {"frequency_cm-1": 416, "symmetry": "Au", "relative_intensity": null, "raman_active": false, "kinetic_energy": "O 70%, Cu 28%", "motion": "stretches Cu–O"}, {"frequency_cm-1": 424, "symmetry": "B3g", "relative_intensity": null, "raman_active": true, "kinetic_energy": "O 72%, Cu 27%", "motion": "stretches Cu–O"}, {"frequency_cm-1": 430, "symmetry": "B2u (∥ b)", "relative_intensity": 100, "raman_active": false, "kinetic_energy": "O 73%, Cu 25%", "motion": "stretches Cu–O"}, {"frequency_cm-1": 437, "symmetry": "B1g", "relative_intensity": null, "raman_active": true, "kinetic_energy": "O 75%, Cu 24%", "motion": "stretches Cu–O"}, {"frequency_cm-1": 449, "symmetry": "B1u (∥ c)", "relative_intensity": 3, "raman_active": false, "kinetic_energy": "O 53%, Cu 33%", "motion": "stretches Cu–O"}, {"frequency_cm-1": 453, "symmetry": "B3u (∥ a)", "relative_intensity": 28, "raman_active": false, "kinetic_energy": "O 63%, Cu 30%", "motion": "stretches Cu–O"}, {"frequency_cm-1": 456, "symmetry": "B2g", "relative_intensity": null, "raman_active": true, "kinetic_energy": "O 87%", "motion": "stretches Cu–O"}, {"frequency_cm-1": 463, "symmetry": "Ag", "relative_intensity": null, "raman_active": true, "kinetic_energy": "O 62%, Cu 26%", "motion": "stretches Cu–O"}, {"frequency_cm-1": 471, "symmetry": "B2g", "relative_intensity": null, "raman_active": true, "kinetic_energy": "O 62%, Cu 22%, Li 15%", "motion": "stretches Cu–O"}, {"frequency_cm-1": 474, "symmetry": "B1u (∥ c)", "relative_intensity": 0, "raman_active": false, "kinetic_energy": "O 98%", "motion": "stretches Cu–O"}, {"frequency_cm-1": 492, "symmetry": "Ag", "relative_intensity": null, "raman_active": true, "kinetic_energy": "O 95%", "motion": "stretches Cu–O"}, {"frequency_cm-1": 496, "symmetry": "B3u (∥ a)", "relative_intensity": 0, "raman_active": false, "kinetic_energy": "O 97%", "motion": "stretches Cu–O"}, {"frequency_cm-1": 513, "symmetry": "B1u (∥ c)", "relative_intensity": 0, "raman_active": false, "kinetic_energy": "O 97%", "motion": "stretches Cu–O"}, {"frequency_cm-1": 526, "symmetry": "B2g", "relative_intensity": null, "raman_active": true, "kinetic_energy": "O 94%", "motion": "stretches Cu–O"}, {"frequency_cm-1": 544, "symmetry": "Ag", "relative_intensity": null, "raman_active": true, "kinetic_energy": "O 90%", "motion": "stretches Cu–O"}, {"frequency_cm-1": 557, "symmetry": "B1u (∥ c)", "relative_intensity": 53, "raman_active": false, "kinetic_energy": "O 70%, Cu 29%", "motion": "stretches Cu–O"}, {"frequency_cm-1": 562, "symmetry": "B3u (∥ a)", "relative_intensity": 0, "raman_active": false, "kinetic_energy": "O 71%, Cu 26%", "motion": "stretches Cu–O"}, {"frequency_cm-1": 577, "symmetry": "Ag", "relative_intensity": null, "raman_active": true, "kinetic_energy": "O 76%, Cu 19%", "motion": "stretches Cu–O"}, {"frequency_cm-1": 578, "symmetry": "B3u (∥ a)", "relative_intensity": 0, "raman_active": false, "kinetic_energy": "O 77%, Li 19%", "motion": "stretches Cu–O"}, {"frequency_cm-1": 626, "symmetry": "B2g", "relative_intensity": null, "raman_active": true, "kinetic_energy": "O 77%, Cu 22%", "motion": "stretches Cu–O"}]}, "ground_state": {"method": "r²SCAN", "program": "dft", "energy_above_hull_meV_per_atom": 0, "magnetic_order": "antiferromagnetic"}, "notes_on_the_results": {"notes": ["Those differ slightly, which adds to the error of any difference between the runs, and can by itself fail a check.", "The field's k-mesh was a little too coarse. So HSE06's response is corrected by half of the change that PBEsol+U shows from that mesh to a converged one, since HSE06's electronic permittivity changed by about that share in our tests. Uncorrected, the mean electronic permittivity is 5.30. In our tests HSE06's electronic permittivity was 5% below the measured one in MnO, and 7 to 25% below PBEsol+U's in four oxides.", "The Born charges, as means over directions and each element's atoms, are 1.34 for Li, 1.21 for Cu and −1.88 for O. A line's dipole needn't follow from the mean Born charges, since their principal values run from 0.39 to 2.64 for Cu.", "The remaining notes are on the crystal's structure and ground state.", "Without a U, the gap in r²SCAN of a compound with moments on an open d shell can be several times too narrow."]}, "run_times": {"this_property": ["r²SCAN finite-difference Γ-point phonons with their ground state (40 atoms, 56 k-points, spin-polarised): 17 min on 16 vCPUs (AMD EPYC).", "r²SCAN single point with Berry-phase polarisation, 41 runs (40 atoms, 208 k-points, spin-polarised): 58 s to 4.2 min each on 16 vCPUs, summing to 1.7 h.", "HSE06 single point (40 atoms, 24 k-points, spin-polarised): 77 s on 16 vCPUs (AMD EPYC).", "HSE06 DFPT permittivity and Born charges with their ground state (40 atoms, 24 k-points, spin-polarised): 94 min on 32 vCPUs (AMD EPYC).", "PBEsol+U single point, 2 runs (40 atoms, 24 k-points, spin-polarised): 21 to 22 s each on 4 vCPUs (AMD EPYC).", "PBEsol+U single point (40 atoms, 112 k-points, spin-polarised): 24 s on 16 vCPUs (AMD EPYC).", "PBEsol+U search for the lowest filling of the orbitals (40 atoms, 15 k-points, spin-polarised, light settings): 19 s on 4 vCPUs (AMD EPYC).", "PBEsol+U single point with band energies, 3 runs (40 atoms, 112 k-points, spin-polarised): from 21 s (bands at 22 k-points) to 43 s (bands at 60 k-points) on 16 vCPUs (AMD EPYC), summing to 1.7 min.", "PBEsol+U DFPT permittivity and Born charges with their ground state (40 atoms, 24 k-points, spin-polarised): 10 min on 16 vCPUs (AMD EPYC).", "PBEsol+U DFPT permittivity and Born charges with their ground state (40 atoms, 40 k-points, further k-points of its own for the field's response, spin-polarised): 3.6 min on 16 vCPUs (AMD EPYC).", "Together these used 87 vCPU-hours."]}}